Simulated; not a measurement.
{"formula": "TlAgZnF6", "space_group": "P-31c", "property": "band gap", "method": {"name": "HSE06, without phonons or spin–orbit coupling, but for the values that name the coupling", "program": "dft", "known_error": "In our tests on 80 compounds of Cu or Ag, HSE06 missed the measured gap by 0.35 eV on average, and was usually too narrow."}, "notes": ["The change that spin–orbit coupling makes to the gap is from HSE06 made self-consistent with it.", "In our tests on five halides of Tl or Pb, HSE06's gap with the coupling was 0.4 to 1.0 eV narrower than the measured one."], "structure": {"cell": {"a": 5.641, "c": 9.752}, "sites": [["Tl", "2c", "1/3", "2/3", 0.25], ["Ag", "2b", 0, 0, 0], ["Zn", "2d", "2/3", "1/3", 0.25], ["F", "12i", 0.0198, 0.3742, 0.6372]], "relaxed_in": "r²SCAN", "starting_structure": "a calculated one from the Alexandria database"}, "values": {"band_gap_eV": 2.28, "gap_type": "direct", "valence_top_at": "Γ", "conduction_bottom_at": "Γ", "least_direct_gap_eV": 2.28, "band_gap_with_spin_orbit_eV": 2.22, "least_direct_gap_with_spin_orbit_eV": 2.22}, "ground_state": {"method": "r²SCAN", "program": "dft", "energy_above_hull_meV_per_atom": 44, "band_gap_eV": 0.85, "band_gap_with_spin_orbit_eV": 0.8, "magnetic_order": "none"}, "run_times": {"this_property": ["HSE06 single point with band energies (18 atoms, 75 k-points, bands at 5 k-points): 32 s on 16 vCPUs (Intel Xeon).", "HSE06 single point (18 atoms, 18 k-points): 11 s on 16 vCPUs (Intel Xeon).", "HSE06+SOC single point (18 atoms, 18 k-points): 51 s on 16 vCPUs (Intel Xeon).", "Together these used 25 vCPU-minutes."]}}